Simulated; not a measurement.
{"formula": "Ca3PdAg3", "space_group": "C2/m", "property": "electric field gradients and quadrupole couplings", "method": {"name": "r²SCAN", "program": "our DFT code", "known_error": "In our tests on 74 crystals, 83 quadrupole couplings of various elements lay typically 10% from the measured ones, and within 25% four times in five, though small ones can be far off."}, "notes": ["The gradients are for atoms at rest. Vzz is the tensor's principal value of largest size. A coupling is the size of eQVzz/h, for the isotope's tabulated quadrupole moment Q (Stone, IAEA, INDC(NDS)-0833, 2021). A site's number counts its element's sites in the structure's order.", "The gradient at Pd is what is left of large parts that cancel. In our repeats of gradients over 0.3 × 10²¹ V/m² that passed our other checks, our DFT code's and VASP's sizes differed by over a quarter at 3 of 36 sites of Pd and 12 of 55 of Pt."], "caution": "Some of these results are doubtful; see the notes after them.", "values": {"sites": {"Ca1": {"Vzz_1e21_V_per_m2": 1.63, "asymmetry": 0.03, "Vzz_axis": "at 81° to its shortest bond (to Pd)", "isotope": "43Ca", "quadrupole_coupling_size_MHz": 1.61, "highest_NQR_line_MHz": 0.345}, "Ca2": {"Vzz_1e21_V_per_m2": -0.6, "asymmetry": 0.48, "Vzz_axis": "along b", "isotope": "43Ca", "quadrupole_coupling_size_MHz": 0.592, "highest_NQR_line_MHz": 0.124}, "Ca3": {"Vzz_1e21_V_per_m2": 1.14, "asymmetry": 0.09, "Vzz_axis": "at 82° to its shortest bond (to Pd)", "isotope": "43Ca", "quadrupole_coupling_size_MHz": 1.13, "highest_NQR_line_MHz": 0.241}, "Pd": {"Vzz_1e21_V_per_m2": -5.64, "asymmetry": 0.56, "isotope": "105Pd", "quadrupole_coupling_size_MHz": 89.9, "highest_NQR_line_MHz": 25.6}, "Ag1": {"Vzz_1e21_V_per_m2": -2.74, "asymmetry": 0.32}, "Ag2": {"Vzz_1e21_V_per_m2": -4.05, "asymmetry": 0.42}, "Ag3": {"Vzz_1e21_V_per_m2": -8.56, "asymmetry": 0.45}}}, "structure": {"cell": {"a": 10.837, "b": 4.153, "c": 15.806, "beta": 105.96}, "sites": [["Ca", "4i", 0.0238, 0, 0.3865], ["Ca", "4i", 0.1101, 0, 0.9223], ["Ca", "4i", 0.2398, 0, 0.2406], ["Pd", "4i", 0.2762, 0, 0.6267], ["Ag", "4i", 0.3571, 0, 0.4682], ["Ag", "4i", 0.3946, 0, 0.9231], ["Ag", "4i", 0.4808, 0, 0.772]], "relaxed_in": "r²SCAN", "starting_structure": "a calculated one from the Alexandria database"}, "ground_state": {"method": "r²SCAN", "program": "our DFT code", "energy_above_hull_meV_per_atom": 32, "magnetic_order": "none"}, "notes_on_the_results": {"notes": ["At Ca2, a coarser mesh of k-points changes the gradient by 14%.", "At Pd, Ag1, Ag2 and Ag3, a coarser mesh of k-points may change the gradient by up to a quarter, or by 0.04 × 10²¹ V/m² where it is small."]}, "run_times": {"this_property": ["Our DFT code, r²SCAN single point with electric field gradients, 2 runs (14 atoms): 23 s (288 k-points) and 32 s (540 k-points) on 16 vCPUs (AMD EPYC)."]}}